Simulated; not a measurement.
{"material": "amorphous SiO₂/largely crystalline HfO₂ with an oxide layer of 75% P and 25% Sr", "family": "dipole layers between amorphous silica and largely crystalline hafnia", "design": {"dopant": "Sr", "codopant": "P", "share": 75}, "added_cations_1e14_per_cm2": {"P": 5.44, "Sr": 1.81}, "method": "Learned potentials made this structure. NEP89 quenched the two films, and PET-MAD relaxed them, and then, with every mass set to 25 u, melted the middle of the stack at 5000 K, held it at 3200 K for 4.5 ps, cooled it to 1400 K in 9 ps and then to 100 K, and relaxed it. r²SCAN at 500 eV (PAW, Γ point, dipole correction) then relaxed it for up to 12 steps, towards 0.12 eV/Å. Atoms tagged 0 stayed where the potentials put them, and those tagged 2 moved as one body. The undoped stacks' and crystalline oxides' values were calculated beforehand in the DFT code, with the same PAW files. A threshold shift is the vacuum step of a blank, which is the same stack with a layer of HfO₂, less this stack's. In trials with P alone, no chain of bonds joined the silica to the hafnia in 3 of 16 cells. The shift of such a cell is that of two separate faces with the oxide between them, and not of a bonded gate stack.", "check_against_measurements": "This method missed its check: for six elements, differences between mean shifts were 0.32 V off, where 0.25 was allowed and predicting no change gives 0.44. That supports a large change's direction, and not its size. The other quantities are unchecked. No measured shift was compared for P. Measured with Sr alone, in other stacks: the most negative of five caps of unknown dose (Kirsch et al., Applied Physics Letters, 2008), whose shifts were 0.25 to 0.6 V in size (Sivasubramani et al., VLSI Symposium 2007).", "limits": "There is no silicon channel, gate metal or fixed charge, and the layer was put at the interface by hand. The potentials have no explicit long-range electrostatics. PET-MAD's energies favour large dipoles more than r²SCAN's do, so it probably exaggerates differences between layers. The slab's free faces can set its gap. The melt's height is fixed by an assumed volume for each oxide, which the added thickness mostly repeats.", "note": "This is one small glass. Its step scatters from glass to glass by 0.6 to 1.2 V, depending on the layer, so only the mean of many is a prediction. A state's shares are as the DFT code divides it among the atoms, and another division would give other shares.", "zero_of_the_shifts": "The blank only adds HfO₂ to HfO₂, which should shift nothing, yet its vacuum step lies 0.26 ± 0.05 V from that of the stack with no layer, for an unknown cause. So the zero of these shifts is unsure by about that much, and those from the blank were mostly more negative than the measured ones.", "threshold_shift_of_all_cells_V": {"mean": -0.526, "standard_error": 0.096, "cells": 126, "mean_from_the_stack_with_no_layer": -0.262}, "r2SCAN": {"vacuum_step_hafnia_less_silica_eV": -1.474, "slab_gap_eV": 3.952, "highest_filled_state_shares": {"Si": 0.01, "O": 0.96, "Hf": 0.01, "P": 0.02, "Sr": 0.0}, "lowest_empty_state_shares": {"Si": 0.0, "O": 0.4, "Hf": 0.6, "P": 0.0, "Sr": 0.0}, "threshold_shift_V": -0.548, "largest_force_left_eV_per_angstrom": 0.1, "dopants": {"P": {"effective_coordination_number": 3.9, "oxygen_bond_angstrom": 1.538, "share_of_its_oxygens_on_Si": 0.05, "share_of_its_oxygens_on_Hf": 0.59}, "Sr": {"effective_coordination_number": 5.95, "oxygen_bond_angstrom": 2.582, "share_of_its_oxygens_on_Si": 0.31, "share_of_its_oxygens_on_Hf": 0.23}}, "Si_O_Si_bridges": 48, "oxygens_on_one_Si": 1, "O_O_bonds": 0}, "structure_from_the_learned_potentials": {"cell_angstrom": [10.5, 10.5, 30.0], "elements": "Si O Si O Si O Si Si O O O Si O Si O O O Si O O O O Si O Si O O O O Si O O O O O O Si Si Si Si Si O O O O O Si O O O O O O O O O Si O O O Si Si O O O Si O Si O O Si Si O O Hf Hf O O Hf O Hf O O O O Hf Hf O Hf O Hf O O Hf O O O O O Hf O Hf O O O O Hf O O O O Hf O O Hf O O Hf Hf O O Hf O Hf Hf O Hf O O O Hf O O O Hf O O O O O O Hf Hf O O O O P Sr O O P O O O O Sr O O O P P P O O O P O O", "tags": "0101000011111101111111011001100100101110100001111000001000010100110100101212211221211221122211122111212111112212111122111222121212212212221212221111111111111111111111111", "positions_angstrom": [[3.743, 9.258, 7.235], [4.96, 4.081, 10.753], [0.996, 9.025, 6.394], [3.544, 1.897, 10.62], [5.669, 6.847, 7.401], [3.729, 0.395, 7.448], [1.188, 6.043, 6.074], [9.689, 3.949, 5.843], [9.033, 9.352, 12.788], [1.887, 8.458, 12.386], [8.561, 4.017, 12.575], [8.716, 1.273, 9.285], [1.141, 7.543, 10.07], [1.546, 4.407, 10.82], [6.398, 7.084, 8.826], [8.062, 6.444, 13.246], [4.086, 2.893, 12.98], [7.462, 5.242, 12.387], [0.192, 4.581, 9.935], [8.97, 0.063, 10.351], [6.051, 4.747, 13.016], [1.653, 3.124, 11.875], [3.985, 4.706, 6.196], [8.855, 1.452, 12.652], [2.948, 2.104, 12.11], [5.349, 4.508, 5.27], [6.988, 3.467, 7.103], [8.673, 2.582, 10.271], [2.819, 0.581, 12.656], [10.188, 5.199, 8.508], [9.614, 4.097, 7.47], [0.468, 0.299, 12.157], [8.946, 6.193, 8.793], [3.477, 3.138, 6.434], [1.689, 5.723, 11.798], [4.702, 2.614, 8.516], [5.374, 3.513, 12.216], [8.42, 7.88, 12.418], [3.986, 3.222, 9.802], [4.295, 1.884, 7.131], [8.15, 2.629, 11.812], [2.595, 9.152, 6.086], [4.532, 5.652, 7.446], [8.241, 4.316, 5.137], [0.747, 9.041, 8.004], [2.676, 4.176, 9.655], [1.036, 7.231, 11.668], [7.977, 7.856, 10.823], [10.044, 7.177, 12.217], [8.18, 1.117, 6.099], [0.695, 7.567, 5.727], [9.844, 1.242, 8.108], [0.072, 10.287, 5.905], [0.232, 5.026, 5.256], [1.943, 10.021, 10.288], [2.716, 5.594, 5.67], [6.854, 4.629, 5.952], [5.634, 1.477, 6.319], [7.288, 1.22, 8.51], [6.554, 2.433, 11.933], [9.772, 1.103, 6.457], [9.415, 0.114, 11.914], [5.046, 8.304, 6.898], [3.22, 8.6, 8.628], [7.339, 5.439, 10.785], [7.687, 6.665, 9.753], [6.85, 6.189, 6.462], [1.744, 8.796, 9.252], [0.929, 5.877, 7.685], [10.278, 2.436, 5.659], [1.838, 10.017, 11.909], [7.044, 1.832, 7.014], [6.954, 0.308, 14.273], [2.973, 3.046, 22.85], [4.043, 1.514, 17.576], [1.725, 6.538, 24.436], [5.828, 4.792, 24.86], [0.464, 6.521, 19.616], [3.128, 10.011, 20.626], [0.578, 4.789, 24.863], [1.725, 3.04, 24.436], [9.329, 2.904, 19.28], [8.223, 3.039, 22.85], [1.698, 1.357, 20.35], [1.516, 4.326, 20.46], [9.636, 8.288, 23.332], [6.975, 3.04, 24.437], [0.821, 4.085, 17.548], [10.38, 4.578, 19.298], [0.58, 8.289, 24.857], [4.387, 8.292, 23.332], [5.502, 10.042, 23.047], [4.004, 4.78, 21.196], [10.409, 1.167, 19.493], [4.079, 3.117, 19.018], [0.58, 1.29, 24.859], [8.222, 6.543, 22.85], [4.115, 1.268, 21.297], [8.501, 5.432, 18.618], [6.789, 8.069, 17.604], [3.021, 4.794, 24.808], [7.805, 6.24, 20.602], [0.251, 6.537, 23.047], [5.983, 1.034, 17.112], [6.834, 1.157, 21.393], [1.252, 8.616, 17.26], [6.688, 9.748, 21.119], [4.783, 8.867, 21.109], [0.253, 3.04, 23.046], [2.971, 10.04, 22.849], [6.286, 6.78, 19.24], [9.638, 4.788, 23.333], [6.647, 4.561, 20.716], [9.277, 4.849, 21.129], [7.867, 2.747, 20.804], [2.101, 8.303, 20.56], [8.272, 1.294, 24.808], [1.724, 10.039, 24.434], [10.494, 8.238, 18.726], [3.52, 6.172, 19.087], [4.793, 8.53, 16.945], [9.638, 1.291, 23.332], [5.829, 1.29, 24.862], [6.973, 6.541, 24.435], [3.006, 2.879, 20.743], [3.022, 8.29, 24.807], [2.387, 6.311, 20.623], [3.021, 1.292, 24.802], [7.161, 6.344, 16.655], [8.269, 4.792, 24.805], [4.387, 4.792, 23.333], [10.293, 9.773, 19.814], [8.272, 8.291, 24.808], [8.221, 10.042, 22.851], [5.095, 4.99, 19.357], [5.501, 3.041, 23.048], [2.972, 6.541, 22.85], [5.83, 8.293, 24.859], [9.465, 1.46, 21.261], [0.249, 10.039, 23.046], [0.675, 7.087, 15.338], [4.389, 1.29, 23.331], [6.975, 10.041, 24.437], [5.501, 6.542, 23.045], [4.965, 9.167, 14.518], [8.472, 0.703, 17.708], [0.403, 2.842, 15.4], [4.06, 9.215, 15.806], [9.255, 0.752, 15.332], [2.809, 8.388, 15.345], [6.865, 2.06, 19.116], [1.212, 8.442, 15.705], [2.656, 2.655, 16.595], [7.993, 8.211, 20.948], [7.181, 8.826, 15.706], [8.718, 8.158, 18.012], [10.008, 5.12, 14.653], [6.686, 10.002, 18.987], [0.57, 9.64, 15.085], [8.464, 4.239, 16.377], [1.125, 2.785, 16.736], [6.579, 9.374, 14.386], [7.053, 0.866, 18.213], [3.577, 0.146, 18.81], [6.856, 8.484, 13.166], [0.646, 1.564, 17.564], [7.61, 5.031, 17.318], [3.637, 0.138, 16.063], [6.325, 4.35, 17.814]]}, "structure_after_r2SCAN": {"cell_angstrom": [10.5, 10.5, 30.0], "elements": "Si O Si O Si O Si Si O O O Si O Si O O O Si O O O O Si O Si O O O O Si O O O O O O Si Si Si Si Si O O O O O Si O O O O O O O O O Si O O O Si Si O O O Si O Si O O Si Si O O Hf Hf O O Hf O Hf O O O O Hf Hf O Hf O Hf O O Hf O O O O O Hf O Hf O O O O Hf O O O O Hf O O Hf O O Hf Hf O O Hf O Hf Hf O Hf O O O Hf O O O Hf O O O O O O Hf Hf O O O O P Sr O O P O O O O Sr O O O P P P O O O P O O", "tags": "0101000011111101111111011001100100101110100001111000001000010100110100101212211221211221122211122111212111112212111122111222121212212212221212221111111111111111111111111", "positions_angstrom": [[3.743, 9.258, 7.235], [4.903, 4.073, 10.761], [0.996, 9.025, 6.394], [3.542, 1.865, 10.617], [5.669, 6.847, 7.401], [3.729, 0.395, 7.448], [1.188, 6.043, 6.074], [9.689, 3.949, 5.843], [8.937, 9.308, 12.797], [1.892, 8.415, 12.362], [8.515, 3.949, 12.543], [8.714, 1.24, 9.278], [1.176, 7.5, 10.037], [1.53, 4.372, 10.798], [6.398, 7.084, 8.826], [8.113, 6.37, 13.201], [4.055, 2.857, 12.979], [7.44, 5.195, 12.359], [0.17, 4.56, 9.927], [8.948, 0.003, 10.315], [6.032, 4.714, 13.001], [1.632, 3.085, 11.842], [3.985, 4.706, 6.196], [8.772, 1.366, 12.623], [2.921, 2.067, 12.099], [5.349, 4.508, 5.27], [6.988, 3.467, 7.103], [8.676, 2.534, 10.274], [2.768, 0.554, 12.651], [10.188, 5.199, 8.508], [9.614, 4.097, 7.47], [0.407, 0.219, 12.149], [8.946, 6.193, 8.793], [3.477, 3.138, 6.434], [1.68, 5.684, 11.772], [4.702, 2.614, 8.516], [5.335, 3.487, 12.209], [8.411, 7.815, 12.361], [3.96, 3.196, 9.797], [4.295, 1.884, 7.131], [8.1, 2.564, 11.791], [2.595, 9.152, 6.086], [4.532, 5.652, 7.446], [8.241, 4.316, 5.137], [0.747, 9.041, 8.004], [2.641, 4.128, 9.621], [1.045, 7.196, 11.634], [7.991, 7.838, 10.77], [10.039, 7.193, 12.129], [8.18, 1.117, 6.099], [0.695, 7.567, 5.727], [9.844, 1.242, 8.108], [0.072, 10.287, 5.905], [0.232, 5.026, 5.256], [1.911, 10.002, 10.289], [2.716, 5.594, 5.67], [6.854, 4.629, 5.952], [5.634, 1.477, 6.319], [7.288, 1.22, 8.51], [6.502, 2.402, 11.889], [9.772, 1.103, 6.457], [9.36, 0.039, 11.885], [5.046, 8.304, 6.898], [3.22, 8.6, 8.628], [7.318, 5.415, 10.762], [7.682, 6.642, 9.734], [6.85, 6.189, 6.462], [1.743, 8.782, 9.249], [0.929, 5.877, 7.685], [10.278, 2.436, 5.659], [1.801, 9.978, 11.91], [7.044, 1.832, 7.014], [6.72, 0.155, 14.035], [2.463, 2.805, 22.528], [3.827, 1.299, 17.285], [1.214, 6.296, 24.115], [5.317, 4.551, 24.538], [0.035, 6.223, 19.388], [2.685, 9.788, 20.266], [0.068, 4.547, 24.541], [1.215, 2.799, 24.114], [8.911, 2.667, 18.983], [7.712, 2.798, 22.529], [1.281, 1.13, 19.964], [1.104, 4.059, 20.126], [9.126, 8.047, 23.01], [6.464, 2.799, 24.115], [0.461, 3.826, 17.224], [9.965, 4.312, 18.962], [0.07, 8.047, 24.535], [3.877, 8.051, 23.01], [4.992, 9.8, 22.725], [3.568, 4.555, 20.875], [9.95, 0.901, 19.178], [3.737, 2.892, 18.732], [0.07, 1.049, 24.538], [7.711, 6.302, 22.528], [3.648, 1.014, 20.987], [8.103, 5.156, 18.301], [6.626, 7.841, 17.348], [2.511, 4.552, 24.487], [7.412, 6.024, 20.271], [-0.26, 6.295, 22.725], [5.757, 0.723, 16.767], [6.356, 0.94, 21.062], [1.103, 8.42, 17.087], [6.229, 9.531, 20.832], [4.3, 8.637, 20.783], [-0.258, 2.799, 22.724], [2.461, 9.798, 22.527], [5.929, 6.551, 18.903], [9.127, 4.547, 23.012], [6.222, 4.352, 20.386], [8.834, 4.584, 20.82], [7.419, 2.534, 20.483], [1.641, 8.053, 20.076], [7.762, 1.052, 24.486], [1.213, 9.797, 24.112], [10.352, 8.013, 18.561], [3.098, 5.914, 18.758], [4.635, 8.346, 16.735], [9.127, 1.05, 23.011], [5.319, 1.049, 24.54], [6.463, 6.3, 24.114], [2.588, 2.639, 20.406], [2.512, 8.049, 24.485], [1.973, 6.024, 20.298], [2.511, 1.051, 24.48], [6.889, 6.134, 16.321], [7.758, 4.55, 24.483], [3.877, 4.55, 23.011], [9.917, 9.536, 19.61], [7.762, 8.05, 24.487], [7.711, 9.801, 22.529], [4.703, 4.772, 19.018], [4.991, 2.8, 22.726], [2.462, 6.3, 22.528], [5.32, 8.052, 24.537], [8.986, 1.209, 20.937], [-0.262, 9.798, 22.725], [0.523, 6.88, 15.19], [3.879, 1.049, 23.009], [6.465, 9.8, 24.116], [4.99, 6.301, 22.723], [4.819, 8.93, 14.309], [8.208, 0.455, 17.542], [0.17, 2.556, 15.088], [3.896, 8.993, 15.586], [9.052, 0.474, 15.146], [2.666, 8.118, 15.167], [6.459, 1.824, 18.775], [1.074, 8.232, 15.538], [2.348, 2.377, 16.386], [7.54, 7.985, 20.691], [7.058, 8.71, 15.509], [8.534, 7.84, 17.854], [9.882, 4.887, 14.612], [6.386, 9.754, 18.712], [0.458, 9.432, 14.906], [8.099, 3.957, 16.08], [0.818, 2.503, 16.458], [6.418, 9.212, 14.182], [6.747, 0.602, 17.932], [3.314, -0.038, 18.519], [6.764, 8.309, 12.996], [0.264, 1.305, 17.259], [7.24, 4.788, 16.98], [3.419, -0.091, 15.792], [5.911, 4.159, 17.436]]}, "run_times": ["melt and quench of 2 cells with the learned potential PET-MAD, 64 runs (169 atoms): 3,320 to 8,867 s each on 4 vCPUs (AMD EPYC).", "r²SCAN relaxation, 127 runs (169 atoms): 142 to 1,340 s each on 16 vCPUs (AMD EPYC, Intel Xeon).", "HSE06 single point, 4 runs (169 atoms): 420 to 1,516 s each on 16 vCPUs (AMD EPYC, Intel Xeon)."]}